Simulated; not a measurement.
{"formula": "Na5Tm4Si4O16F", "space_group": "I-4", "property": "band gap under pressure", "method": {"name": "r²SCAN, from cells of slightly less and more volume with the shape and atoms relaxed, at 0 K", "program": "our DFT code", "known_error": "In our tests of r²SCAN on nine mostly stiff crystals without moments, the gap's dE/d ln V was on average 1.0 eV from the measured one and its dE/dP 7 meV per GPa, though a soft crystal's error per GPa can be many times that; none of those tests used our PAW files with 4f in the core."}, "notes": ["With 4f held in the core, the band edges are those of the other electrons, and the real crystal may have a 4f level between them.", "The remaining notes are on the crystal's structure and ground state.", "Tm is calculated as trivalent, with its 4f electrons held in the core, so their moment and levels are left out. Its PAW file is pslibrary's, regenerated with an added f projector that was set by agreement with VASP.", "Tm's empty 4f level may really lie below the conduction band, and narrow the gap.", "The gap in r²SCAN is usually too narrow, unless a real 4f level lies inside it."], "values": {"gap_slope_with_pressure_meV_per_GPa": 59.5, "gap_slope_with_log_volume_eV": -7.44, "least_direct_gap_slope_with_log_volume_eV": -7.65, "hydrostatic_bulk_modulus_GPa": 125}, "structure": {"cell": {"a": 11.402, "c": 5.354}, "sites": [["Na", "2a", 0, 0, 0], ["Na", "8g", 0.0894, 0.3949, 0.4917], ["Tm", "8g", 0.115, 0.8187, 0.4755], ["Si", "8g", 0.1045, 0.2468, 0.9883], ["O", "8g", 0.0329, 0.205, 0.7405], ["O", "8g", 0.0489, 0.1851, 0.2347], ["O", "8g", 0.1112, 0.3886, 0.0151], ["O", "8g", 0.204, 0.7617, 0.0724], ["F", "2b", 0, 0, 0.5]], "relaxed_in": "r²SCAN", "starting_structure": "a calculated one from the Materials Project"}, "ground_state": {"method": "r²SCAN", "program": "our DFT code", "energy_above_hull_meV_per_atom": 7, "band_gap_eV": 5.76, "magnetic_order_without_4f_moments": "none"}, "notes_on_the_results": {"notes": ["With 2% less and more volume (steps of 0.02 in ln V), and the shape and atoms relaxed, the pressure changes by +2.62 and −2.39 GPa, which is a bulk modulus of 125 GPa. Each 1% of volume changes a by 0.35% and c by 0.29%.", "The r²SCAN gap changes by +150 meV when squeezed and by −148 meV when stretched, so dE/d ln V is −7.44 eV and dE/dP is 59.5 meV per GPa.", "The least direct gap changes by +151 meV when squeezed and by −155 meV when stretched, so its dE/d ln V is −7.65 eV and its dE/dP is 61.2 meV per GPa."]}, "run_times": {"this_property": ["Our DFT code, r²SCAN relaxation in a fixed cell, 5 runs (30 atoms, 160 k-points): from 29 s (2 steps) to 57 s (5 steps) on 16 vCPUs (AMD EPYC), summing to 3.6 min.", "Our DFT code, r²SCAN single point with band energies, 3 runs (30 atoms, 24 k-points): from 12 s (bands at 18 k-points) to 18 s (bands at 40 k-points) on 16 vCPUs (AMD EPYC), summing to 47 s.", "Together these used 70 vCPU-minutes."]}}